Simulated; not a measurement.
{"material": "amorphous ZrO₂", "defect": "Mg in place of Zr", "method": "These results are calculated by density functional theory, in the hybrid HSE06 unless a key names another functional. The film is modelled by 6 periodic cells, with no surface, which were chosen from 12 for a low energy and a wide gap. First the learned potential PET-MAD-S 1.6 quenched them from the melt at about 70 K/ps, with springs to keep hot anions from pairing. r²SCAN then aged each by keeping whichever of over 100 local disturbances lowered it, and r²SCAN+rVV10 relaxed it to zero stress. Plain r²SCAN then relaxed its atoms once more. Each site is a random Zr atom of a cell. The film only relaxes about the defect, and isn't melted or annealed with it, so an impurity that was there during growth may be bonded otherwise. Our plane-wave PAW DFT code relaxed each charge at fixed volume and spin, first in r²SCAN (500 eV) from distorted starts and from the neighbouring charges' structures, and then in HSE06 (450 eV) from the best of those, at Γ. Spin–orbit coupling and zero-point motion are left out. Charged cells have Kumagai and Oba's correction, and vertical levels that of Gake et al., both in our own code, with the film's dielectric constants from perturbation theory in r²SCAN, at Γ in one to three of its cells.", "known_error": "In our tests, mostly on vacancies, H and main-group guests in oxides and nitrides, a site's thermodynamic level in HSE06 moved by 0.05 eV in VASP at the same structures (root mean square), by 0.2 in a cell four times as large, and by 0.2 with 60% more starts, which moved a mean of six sites by 0.1. Most hardly moved, and a few by 1 eV or more. Those starts moved HSE06's vertical levels by 0.4 eV, and formation energies in both HSE06 and r²SCAN by 0.2, apart from two sites in Si₃N₄. Where we compared them, HSE06's gaps of such cells lay from about 1.5 eV under measured ones (SiO₂ and AlN) to about 1 over (Nb₂O₅), so whether a level near an edge is in a real film's gap isn't settled.", "check_against_measurements": "In HSE06, eleven vertical levels in amorphous oxides were 0.9 eV from measured absorption, photoemission and detrapping energies (root mean square), which misses our bar of 0.6, though an absorption also has the attraction that these leave out. The error in a change was 1.2 eV, against 2.1 for predicting none. HSE06's thermodynamic levels in two silicate glasses failed against redox potentials in melts: under 80% of pairs were in order, and changes were worse than predicting none. A melt compensates each charge and these cells don't, and the errors follow the defect's charge, by about 1 eV for each unit.", "definitions": "A level is the Fermi level at which two relaxed charges are equal in energy, whatever barrier lies between them. A vertical level keeps the atoms of its first charge, and has no attraction between electron and hole. Each method's edges are its own highest filled and lowest empty levels of the same cell with nothing added. They can be tail states, and they and the film's own traps can lie on the miscoordinated atoms that a fast quench leaves. U is the level at which a charge gains an electron less that at which it loses one. It is given only at sites where every carrier is on or beside the defect, and the spin on the Mg changes in both steps with no bond between anions made or broken, so its mean needn't be the difference of the mean levels. A carrier counts as spread if under about half of it lies in a sphere of 15 atoms' volume. So small a cell can't hold a shallow, hydrogen-like state. A state with no unpaired electron is spin-restricted. Each method has its own state of each charge, which is the lowest that it found, except that one with a spread carrier has to be 0.7 eV lower to count, and one with a carrier trapped elsewhere 0.5 eV. Charges that weren't tried can be lower, as the film itself can trap further carriers. A bond is any contact within 0.45 Å of the covalent radii's sum that no third atom bridges at over 80°. Formation energies have the Fermi level at the method's own valence edge, and exchange atoms with hcp Mg and ω-Zr. They leave out what the glass itself gained, where undoing the defect shows a gain. If the Mg held all the change, its formal valence would be the charge plus 4. An atom's spin or share is that in its Voronoi cell.", "charges_tried": ["0", "−1", "−2"], "site": "5 of 6", "place_angstrom": [5.82, 5.89, 1.76], "bonds_of_the_Zr_that_was_there_in_r2scan": "O at 1.96, O at 2.04, O at 2.12, O at 2.13, O at 2.18, O at 2.19 Å", "the_host_cells_atoms_by_number_of_bonds_in_r2scan": {"O": {"2": 2, "3": 42, "4": 27, "5": 1}, "Zr": {"5": 1, "6": 13, "7": 16, "8": 6}}, "structure_before_relaxing_made_from_the_r2scan_host": {"lattice_angstrom": [[11.204, 0.225, 0.148], [0.222, 10.818, -0.21], [0.147, -0.21, 11.094]], "positions_angstrom": {"O1": [10.89, 10.2, 6.5], "O2": [0.36, 4.47, 8.98], "O3": [2.7, 1.7, 4.26], "O4": [1.97, 10.28, 7.81], "O5": [10.08, 2.82, 10.54], "O6": [5.48, 2.83, 4.78], "O7": [5.04, 0.45, 3.21], "O8": [6.17, 8.89, 4.09], "O9": [1.92, 9.09, 10.5], "O10": [4.14, 3.15, 9.76], "O11": [0.84, 1.11, 2.37], "O12": [7.77, 1.85, 2.73], "O13": [2.63, 1.55, 0.39], "O14": [1.19, 3.8, 0.32], "O15": [4.67, 7.08, 9.78], "O16": [3.24, 2.9, 6.46], "O17": [1.28, 7.68, 4.29], "O18": [2.52, 5.21, 7.84], "O19": [7.47, 0.06, 6.06], "O20": [2.7, 5.44, 1.47], "O21": [10.28, 1.81, 4.56], "O22": [6.87, 7.38, 0.7], "O23": [0.3, 4.13, 6.04], "O24": [10.19, 2.56, 7.76], "O25": [10.8, 9.93, 1.43], "O26": [4.38, 7.54, 1.71], "O27": [7.12, 6.85, 3.22], "O28": [11.03, 7.25, 10.78], "O29": [4.79, 0.23, 5.97], "O30": [9.69, 4.94, 4.52], "O31": [9.7, 10.87, 9.05], "O32": [9.7, 5.46, 0.85], "O33": [10.07, 2.91, 2.05], "O34": [9.14, 7.84, 1.9], "O35": [2.51, 10.11, 5.38], "O36": [2.15, 5.13, 4.26], "O37": [9.0, 8.88, 10.55], "O38": [9.23, 0.97, 0.76], "O39": [6.36, 2.26, 7.9], "O40": [8.51, 8.19, 6.68], "O41": [6.8, 10.05, 9.03], "O42": [8.43, 10.26, 3.4], "O43": [9.81, 7.74, 4.38], "O44": [4.18, 0.34, 8.48], "O45": [7.2, 5.64, 5.64], "O46": [0.42, 6.78, 6.59], "O47": [3.89, 7.79, 4.62], "O48": [4.35, 9.53, 10.66], "O49": [1.83, 1.82, 8.64], "O50": [10.95, 10.18, 3.94], "O51": [1.6, 7.66, 1.62], "O52": [2.91, 10.03, 2.82], "O53": [8.48, 4.42, 7.31], "O54": [7.82, 2.66, 5.45], "O55": [4.72, 5.53, 3.45], "O56": [4.66, 5.13, 5.95], "O57": [5.74, 7.42, 6.9], "O58": [7.32, 7.23, 9.29], "O59": [0.99, 1.46, 6.32], "O60": [2.79, 7.69, 7.61], "O61": [0.53, 0.34, 10.2], "O62": [7.14, 1.96, 10.75], "O63": [0.31, 8.46, 8.47], "O64": [6.81, 9.99, 0.74], "O65": [9.6, 6.25, 8.82], "O66": [7.54, 4.67, 2.09], "O67": [2.15, 6.25, 10.26], "O68": [5.98, 4.94, 8.21], "O69": [3.77, 3.03, 2.38], "O70": [11.19, 6.23, 2.79], "O71": [7.97, 4.44, 10.28], "O72": [5.27, 4.54, 0.44], "Zr73": [6.42, 3.89, 6.37], "Zr74": [3.07, 7.94, 0.08], "Zr75": [6.74, 1.24, 4.27], "Zr76": [6.13, 8.51, 10.31], "Zr77": [9.62, 4.12, 9.04], "Zr78": [8.42, 3.24, 0.89], "Zr79": [3.2, 1.03, 2.34], "Zr80": [0.26, 2.06, 0.53], "Zr81": [7.96, 0.06, 10.62], "Zr82": [11.11, 0.8, 8.26], "Zr83": [11.08, 8.49, 2.81], "Zr84": [0.84, 6.49, 8.65], "Zr85": [8.92, 6.85, 10.73], "Zr86": [10.99, 9.47, 10.43], "Zr87": [6.07, 3.49, 9.68], "Zr88": [9.68, 0.8, 2.75], "Zr89": [4.27, 6.28, 7.85], "Zr90": [3.67, 3.69, 4.51], "Zr91": [6.09, 0.3, 7.6], "Zr92": [0.67, 5.75, 0.69], "Zr93": [7.34, 8.83, 2.36], "Zr94": [0.93, 0.61, 4.47], "Zr95": [1.55, 3.49, 7.53], "Zr96": [9.26, 9.5, 5.44], "Zr97": [7.84, 6.55, 7.5], "Zr98": [3.29, 3.73, 0.51], "Zr99": [2.96, 0.88, 6.88], "Zr100": [2.69, -0.08, 9.9], "Zr101": [9.7, 3.31, 5.79], "Zr102": [1.42, 8.63, 6.53], "Zr103": [9.01, 5.92, 2.86], "Zr104": [5.75, 6.85, 4.9], "Zr105": [2.85, 6.77, 3.14], "Zr106": [4.32, 9.78, 4.24], "Zr107": [0.25, 5.83, 4.84], "Mg108": [5.82, 5.89, 1.76]}}, "gap_in_hse06_ev": 5.26, "gap_in_r2scan_ev": 4.09, "levels": [{"charges": "0/−1", "above_valence_edge_in_hse06_ev": 1.6, "below_conduction_edge_in_hse06_ev": 3.66, "above_valence_edge_in_r2scan_ev": 0.56, "notes_on_hse06": ["Here the spin changes on the atoms beside the Mg, and hardly on the Mg itself."]}, {"charges": "−1/−2", "above_valence_edge_in_hse06_ev": 1.02, "below_conduction_edge_in_hse06_ev": 4.24, "above_valence_edge_in_r2scan_ev": 0.3, "notes_on_hse06": ["Here the spin changes on the atoms beside the Mg, and hardly on the Mg itself."]}, {"charges": "0/−2", "above_valence_edge_in_hse06_ev": 1.31, "below_conduction_edge_in_hse06_ev": 3.95, "above_valence_edge_in_r2scan_ev": 0.43}], "vertical_levels": [{"from_charge": "−1", "to_charge": "−2", "above_valence_edge_in_hse06_ev": 2.62, "below_conduction_edge_in_hse06_ev": 2.64}], "states_in_hse06": [{"charge": "0", "unpaired_electrons": 0, "carriers": "on or beside the defect", "lowest_of_the_charges_tried_at_fermi_levels": "below 1.31 eV", "formation_energy_in_r2scan_ev": 6.55, "bonds_of_the_added_Mg": "O at 1.94, O at 2.05, O at 2.11, O at 2.13, O at 2.23, O at 2.28 Å", "new_bonds_between_anions": ["O20–O26 at 1.45 Å"], "other_minima": [{"uncorrected_energy_over_this_in_hse06_ev": 0.09, "unpaired_electrons": 0}, {"uncorrected_energy_over_this_in_hse06_ev": 0.22, "unpaired_electrons": 0}, {"uncorrected_energy_over_this_in_hse06_ev": 0.45, "unpaired_electrons": 2, "carriers": "some trapped elsewhere in the film"}, {"uncorrected_energy_over_this_in_hse06_ev": 0.53, "unpaired_electrons": 2, "carriers": "some trapped elsewhere in the film"}], "unpaired_electrons_tried_in_either_method": [0, 2], "starts": {"HSE06": 5, "r²SCAN": 19}, "largest_force_ev_per_angstrom": 0.036, "relaxed_positions_of_atoms_that_moved_over_0.15_angstrom": {"O8": [6.12, 8.85, 3.94], "O14": [1.38, 3.97, 0.59], "O20": [3.19, 5.75, 1.29], "O26": [4.11, 6.87, 1.44], "O52": [3.14, 9.92, 2.66], "O60": [2.99, 7.84, 7.32], "O66": [7.7, 4.56, 2.11], "O67": [1.98, 6.31, 10.19], "Zr74": [2.93, 7.94, -0.08], "Zr80": [0.38, 2.18, 0.55], "Zr84": [0.59, 6.47, 8.61], "Zr92": [0.53, 5.83, 0.65], "Zr98": [3.51, 3.73, 0.5], "Zr104": [5.76, 6.76, 4.78], "Mg108": [6.01, 5.67, 1.83]}}, {"charge": "−1", "unpaired_electrons": 1, "carriers": "on or beside the defect", "formation_energy_in_r2scan_ev": 7.11, "correction_included_in_hse06_ev": 0.24, "bonds_of_the_added_Mg": "O at 1.94, O at 2.08, O at 2.10, O at 2.12, O at 2.17, O at 2.42 Å", "atoms_with_most_spin": [{"atom": "O26", "spin": 0.67, "from_the_added_atom_angstrom": 2.4, "bonds": "Zr at 2.12, Zr at 2.20, Mg at 2.42 Å"}, {"atom": "O20", "spin": 0.31, "from_the_added_atom_angstrom": 3.2, "bonds": "Zr at 2.08, Zr at 2.15, Zr at 2.35, Zr at 2.63 Å"}], "other_minima": [{"uncorrected_energy_over_this_in_hse06_ev": -0.09, "unpaired_electrons": 1, "carriers": "some trapped elsewhere in the film"}, {"uncorrected_energy_over_this_in_hse06_ev": 0.14, "unpaired_electrons": 1}], "unpaired_electrons_tried_in_either_method": [1], "starts": {"HSE06": 5, "r²SCAN": 15}, "largest_force_ev_per_angstrom": 0.028, "relaxed_positions_of_atoms_that_moved_over_0.15_angstrom": {"O8": [6.13, 8.85, 3.95], "O14": [1.29, 3.88, 0.49], "O20": [2.88, 5.64, 1.31], "O26": [4.26, 7.43, 1.61], "O60": [2.99, 7.83, 7.35], "O66": [7.68, 4.57, 2.1], "O67": [2.02, 6.29, 10.17], "Zr84": [0.63, 6.45, 8.62], "Zr98": [3.45, 3.8, 0.53], "Zr104": [5.75, 6.77, 4.77], "Mg108": [5.99, 5.75, 1.8]}}, {"charge": "−2", "unpaired_electrons": 0, "lowest_of_the_charges_tried_at_fermi_levels": "above 1.31 eV", "formation_energy_in_r2scan_ev": 7.41, "correction_included_in_hse06_ev": 0.62, "bonds_of_the_added_Mg": "O at 1.94, O at 2.05, O at 2.08, O at 2.12, O at 2.15 Å", "unpaired_electrons_tried_in_either_method": [0], "starts": {"HSE06": 2, "r²SCAN": 8}, "largest_force_ev_per_angstrom": 0.011, "relaxed_positions_of_atoms_that_moved_over_0.15_angstrom": {"O26": [4.21, 7.8, 1.78], "O52": [2.82, 10.17, 2.94], "Mg108": [6.0, 5.76, 1.81]}}]}